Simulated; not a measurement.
{"formula": "Na2PtIr2S6", "space_group": "C2/m", "property": "refractive index and optical absorption", "method": {"name": "r²SCAN by independent particles, moved to HSE06's gap, without excitons, local fields, phonons or spin–orbit coupling", "program": "dft", "known_error": "In our tests on 54 crystals with direct gaps over 1.2 eV, it missed the refractive index measured below the gap by 3% on average, while Abbe numbers were about a quarter too high, and absorption near the edge was often only half the measured."}, "notes": ["If p, d or f levels of Pt and Ir form a band edge, spin–orbit coupling mixes them, which can brighten a weak or forbidden transition, though not one that parity forbids, and can shrink the spread between polarisations.", "The onsets share the error of HSE06's gap. In our tests on nine compounds of Pd, Pt or Ir without moments, none an oxide, fluoride or chloride, HSE06 missed the measured gap by 0.3 eV on average, either way.", "Coordinates of k are in the reciprocal axes of the conventional cell.", "The remaining notes are on the crystal's structure and ground state.", "The gap in r²SCAN is typically 20 to 30% too narrow, by our tests."], "structure": {"cell": {"a": 6.223, "b": 10.81, "c": 6.713, "beta": 107.91}, "sites": [["Na", "4g", 0, 0.1648, 0], ["Pt", "2c", 0, 0, 0.5], ["Ir", "4h", 0, 0.3325, 0.5], ["S", "4i", 0.2724, 0, 0.3123], ["S", "8j", 0.2288, 0.1678, 0.6859]], "relaxed_in": "r²SCAN", "starting_structure": "a calculated one from the Alexandria database"}, "values": {"refractive_index_at_long_wavelengths": 2.95, "electronic_permittivity": 8.68, "refractive_index_at_589_nm": 3.81, "refractive_index_at_589_nm_by_polarisation": {"nearly perpendicular to the ab plane": 3.08, "along b": 4.09, "at 5° from a": 4.17}, "birefringence_at_long_wavelengths": 0.671, "birefringence_at_589_nm": 1.089, "abbe_number": null, "onset_of_direct_absorption_at_1_per_μm_eV": 1.97, "onset_above_band_gap_eV": 0.11, "onset_of_direct_absorption_at_10_per_μm_eV": 2.18, "direct_absorption_at_589_nm_per_μm": 6.6, "efficiency_of_an_ideal_solar_cell_0.5_μm_thick_by_direct_absorption_percent": 21.7}, "ground_state": {"method": "r²SCAN", "program": "dft", "energy_above_hull_meV_per_atom": 0, "magnetic_order": "none"}, "notes_on_the_results": {"notes": ["Every transition is moved up by 0.74 eV, which makes the least direct gap 1.97 eV, as in HSE06. The band gap in HSE06 is 1.86 eV, and without phonons nothing is absorbed between the two.", "The transition across r²SCAN's least direct gap, at a point near k = (0.25, 0.66, 0.27), is weak: its Kane energy 2|p|²/m is 0.32 eV, as a mean over polarisations. The first transition at that point whose mean Kane energy is 1 eV or more lies 1.35 eV higher.", "Some polarisation reaches 1 per μm at 1.97 eV, and at 2.09 eV all of them do, a spread of 0.13 eV. The first polarisation lies at 47° from c and the last at 28° from c, 75° apart.", "Up to 9 eV, the mean ε₂, smoothed by 0.1 eV, has peaks of 7.8 at 2.5 eV, 9.7 at 3.8 eV and 7.2 at 7.5 eV.", "Light of 589 nm lies above the direct gap, so the index there is the real part of a complex one, which we haven't tested and which can change fast with the wavelength. The mean index doesn't rise from 656 nm to 486, where it is 3.47 and 3.41, so it has no Abbe number.", "Sunlight (AM1.5G) offers 18.0 mA/cm² above the band gap of 1.86 eV, of which a film 500 nm thick on a mirror, with no reflection at its front, absorbs 15.1 by direct transitions. With only the radiative loss of a perfect absorber with that gap, a film's efficiency would be 21.7%."]}, "run_times": {"this_property": ["HSE06 single point with band energies (11 atoms, 80 k-points, bands at 9 k-points): 26 s on 16 vCPUs (Intel Xeon).", "r²SCAN single point with independent-particle optics (11 atoms, 100 k-points, 111 bands, k·p interpolation between the k-points): 48 s on 4 vCPUs (AMD EPYC).", "r²SCAN single point with independent-particle optics (11 atoms, 100 k-points, 1 k-point for the optics, 31 empty bands): 26 s on 4 vCPUs (Intel Xeon).", "Together these used 12 vCPU-minutes."]}}